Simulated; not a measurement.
{"formula": "Cu3PSe3S", "space_group": "Cm", "property": "point defect", "of": {"defect": "S vacancy"}, "method": {"name": "HSE06 supercell at one k-point, with the atoms held where r²SCAN left them after a search in PBEsol, and corrected for its size", "program": "VASP 6.6.1, with our DFT code for the band gap and the permittivities, and pydefect 0.10.1 for the correction", "known_error": "Seven anion vacancies' levels were 0.5 eV from measured ones on average."}, "notes": ["VASP then ran HSE06 on one of the defect's structures and on the perfect cell, with the atoms held. Those are the states that were stable in r²SCAN or might become so, and the hybrid hasn't tested any other charge. The valence-band top is the perfect cell's highest level, moved by r²SCAN's step from its k-point to the true top, and the gap of 1.1 eV is HSE06's by our DFT code.", "The remaining notes are on the crystal's structure and ground state.", "r²SCAN puts Cu's and Ag's filled d levels too high, so such a compound's gap is typically 0.6 to 1.1 eV too narrow, and can close."], "caution": "Some of these results are doubtful; see the notes after them.", "structure": {"cell": {"a": 7.631, "b": 7.695, "c": 6.525, "beta": 125.21}, "sites": [["Cu", "2a", 0, 0, 0], ["Cu", "4b", 0.0215, 0.2646, 0.5257], ["P", "2a", 0.5215, 0, 0.0083], ["Se", "2a", 0.1551, 0, 0.7593], ["Se", "4b", 0.1388, 0.2603, 0.2568], ["S", "2a", 0.6315, 0, 0.7748]], "relaxed_in": "r²SCAN", "starting_structure": "a calculated one from the Open Quantum Materials Database"}, "values": {"host_band_gap_eV": 1.13, "stable_charges": [0], "further_charges_may_be_stable": true, "transition_levels": []}, "ground_state": {"method": "r²SCAN", "program": "our DFT code", "energy_above_hull_meV_per_atom": 11, "magnetic_order": "none"}, "notes_on_the_results": {"notes": ["Charges from +2 to 0 were calculated, in a supercell of 48 atoms whose images lie 10.1 Å apart. There, at one mean-value k-point, away from Γ, VASP relaxed six defect structures with PBEsol, and then, with r²SCAN, the best at each charge that the defect held. A relaxation stops, often at its first step in the second functional, once it is predicted to gain under 4 meV more in the first or 8 meV in the second, and that gain is counted. One that runs out of steps may have up to 50 meV left. The size correction (after Kumagai and Oba) uses a static permittivity of 12.4 to 13.0 by axis, from our DFT code's perturbation theory with r²SCAN. That functional gives this crystal a direct gap of only 0.52 eV, so the permittivity is a rough one, from a coarse k-mesh that avoids the points of high symmetry.", "The defect is neutral at every Fermi level, with no level found in the gap. No positive state was found to be stable in the gap. No negative state was found to be stable in the gap.", "Counting from the valence-band top, the study from r²SCAN's energies, in the same gap, has no level in the gap.", "At a charge of 0, its nearest P (at first 2.12 Å away) moves about 0.2 Å inwards, and its 3 nearest Cu (at first 2.25 to 2.30 Å away) move about 0.75 Å outwards.", "No run was made at a negative charge, since the search stops where PBEsol shows no level of the defect's own for more electrons, so such a state isn't ruled out.", "The remaining notes are on the crystal's structure and ground state.", "The crystal lies 11 meV per atom above another structure of this formula, one from our own calculations in space group Pmn2_1."]}, "run_times": {"this_property": ["Our DFT code, r²SCAN single point (8 atoms, 60 k-points): 7 s on 4 vCPUs (Intel Xeon 6975P-C).", "Our DFT code, HSE06 single point with band energies (8 atoms, 100 k-points, bands at 3 k-points): 86 s on 16 vCPUs (AMD EPYC).", "Our DFT code, r²SCAN single point with band energies (8 atoms, 128 k-points, bands at 4 k-points): 14 s on 4 vCPUs (AMD EPYC).", "Our DFT code, r²SCAN DFPT permittivity and Born charges with their ground state (8 atoms, 60 k-points): 2.8 min on 16 vCPUs (AMD EPYC).", "Our DFT code, r²SCAN DFPT Γ-point phonons with their ground state (8 atoms, 60 k-points): 11 min on 16 vCPUs (AMD EPYC).", "pydefect, finite-size charge corrections, 3 runs: 2 s each on 4 vCPUs (AMD EPYC), summing to 6 s.", "Its runs, timed or not, include those on the perfect crystal, and the semilocal search for the defect's structures."]}}